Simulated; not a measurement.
{"formula": "NiWO4", "space_group": "P2/c", "property": "surface energy and band edges", "of": {"face": "(1 1 0)", "termination": "O, with O at 1.10 Å beneath it as cut"}, "method": {"name": "r²SCAN+U (U = 2.4 eV on Ni and 3 eV on W) on a slab, with HSE06 for the band edges that are marked so", "program": "dft", "known_error": "Magnets with a gap are untested, and on ten faces of other crystals ionisation energies were on average 0.8 eV too low in r²SCAN and 0.4 eV off in HSE06, and up to 1.7 and 1.1 too low. No slab in those tests had a U."}, "notes": ["The slab was started in the crystal's magnetic order, and no other was tried at the face.", "The band edges are the crystal's own, and leave out the face's states in the gap.", "The moments are sizes, for each element's outermost atoms, however deep those lie. Each is within a sphere whose radius is about 0.4 of its atom's shortest bond, so a change in that bond at the face changes the value by that alone.", "The cut isn't flat, but goes round some atoms.", "The cut breaks 16.7 Ni–O (2.05 to 2.09 Å) bonds per nm², for the two new faces together.", "With a U, the d or f electrons at a face may have several states, and no other was sought.", "The slab is bare and stoichiometric. A learned potential (PET-OMat) chose its cut and starting positions, from which r²SCAN+U relaxed it, with its middle held. A reconstruction may have been missed.", "The values leave out spin–orbit coupling.", "The remaining notes are on the crystal's structure and ground state.", "In our tests on oxides of divalent Mn or Ni, the gap in r²SCAN with a U was mostly too narrow, by up to 1.8 eV.", "r²SCAN+U can choose the wrong magnetic order, or give one to a crystal that really has none."], "values": {"surface_energy_J_per_m2": 1.0, "ionisation_energy_eV": 8.52, "electron_affinity_eV": 5.38, "ionisation_energy_hse06_eV": 9.22, "electron_affinity_hse06_eV": 5.24, "gap_at_face_eV": 2.91, "filled_surface_states_above_valence_top_eV": 0.23, "tensile_surface_stress_averaged_over_directions_N_per_m": 1.9, "outer_atoms_move_out_from_slab_middle_A": {"O": 0.11}, "moment_within_spheres_of_topmost_atoms_μB": {"Ni": 1.64}, "their_moment_within_spheres_in_the_crystal_μB": {"Ni": 1.7}}, "structure": {"cell": {"a": 4.611, "b": 5.674, "c": 4.918, "beta": 89.97}, "sites": [["Ni", "2e", 0, 0.1581, 0.25], ["W", "2f", 0.5, 0.6799, 0.25], ["O", "4g", 0.2421, 0.1227, 0.5967], ["O", "4g", 0.2809, 0.392, 0.068]], "relaxed_in": "r²SCAN+U (U = 2.4 eV on Ni and 3 eV on W)", "starting_structure": "a measured one from the Crystallography Open Database", "slab": {"atoms": 120, "thickness_A": 17.9, "surface_cell": {"a": 4.92, "b": 14.62, "gamma": 90.0}}}, "ground_state": {"method": "r²SCAN+U", "program": "dft", "energy_above_hull_meV_per_atom": 0, "magnetic_order": "antiferromagnetic"}, "run_times": {"this_property": ["The learned potential PET-OMat, first guess at the structure, which DFT may not use (24 atoms): 15 s on 4 vCPUs (Intel Xeon).", "The learned potential PET-OMat, screening and relaxations of candidate slabs, 4 runs: from 90 s (at most 96 atoms, 1 face) to 9.0 min (at most 200 atoms, 4 faces) on 16 vCPUs, summing to 20 min.", "r²SCAN+U relaxation in a fixed cell, 5 runs (spin-polarised, cell with vacuum): from 2.7 min (72 atoms, 8 k-points, 4 steps) to 43 min (120 atoms, 6 k-points, 6 steps) on 16 vCPUs, summing to 94 min.", "r²SCAN+U relaxation in a fixed cell (120 atoms, 8 k-points, spin-polarised, cell with vacuum, 6 steps): 16 min on 32 vCPUs (AMD EPYC).", "r²SCAN+U single point, 11 runs (spin-polarised): from 14 s (24 atoms, 63 k-points) to 36 min (120 atoms, 9 k-points, cell with vacuum) on 16 vCPUs, summing to 64 min.", "r²SCAN+U single point (120 atoms, 10 k-points, spin-polarised, cell with vacuum): 8.6 min on 32 vCPUs (Intel Xeon).", "r²SCAN+U single point with band energies, 2 runs (spin-polarised, cell with vacuum): 9.4 min (72 atoms, 15 k-points, bands at 22 k-points) and 43 min (120 atoms, 9 k-points, bands at 17 k-points) on 16 vCPUs (Intel Xeon).", "r²SCAN+U single point with band energies, 2 runs (24 atoms, bands at 1 k-point, spin-polarised): 45 s (24 k-points) and 51 s (36 k-points) on 4 vCPUs (Intel Xeon).", "r²SCAN+U single point with band energies (120 atoms, 10 k-points, bands at 22 k-points, spin-polarised, cell with vacuum): 9.4 min on 32 vCPUs (AMD EPYC).", "HSE06 single point with band energies (24 atoms, 24 k-points, bands at 7 k-points, spin-polarised): 8.8 min on 16 vCPUs (Intel Xeon).", "HSE06 single point, 2 runs (spin-polarised, cell with vacuum): 36 min (48 atoms, 6 k-points) and 2.0 h (72 atoms, 3 k-points) on 16 vCPUs.", "HSE06 single point (72 atoms, 4 k-points, spin-polarised, cell with vacuum): 75 min on 32 vCPUs (AMD EPYC).", "Together these used 164 vCPU-hours.", "These runs were for 3 cuts of its faces together."]}}